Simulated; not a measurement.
{"formula": "Al(SO4)(OH)", "space_group": "C2/c", "property": "electric field gradients and quadrupole couplings", "method": {"name": "r²SCAN", "program": "dft", "known_error": "In our tests on 74 crystals, 83 quadrupole couplings of various elements lay typically 10% from the measured ones, and within 25% four times in five, though small ones can be far off."}, "notes": ["The gradients are for atoms at rest. Vzz is the tensor's principal value of largest size. A coupling is the size of eQVzz/h, for the isotope's tabulated quadrupole moment Q (Stone, IAEA, INDC(NDS)-0833, 2021). A site's number counts its element's sites in the structure's order.", "Our tests had no ²H. Where water or a CH₃, NH₃ or NH₄ group turns, a measured coupling is an average, and can be far smaller.", "The remaining notes are on the crystal's structure and ground state.", "The gap in r²SCAN is typically 20 to 30% too narrow, by our tests."], "caution": "Some of these results are doubtful; see the notes after them.", "values": {"sites": {"Al": {"Vzz_1e21_V_per_m2": -3.04, "asymmetry": 0.26, "Vzz_axis": "towards a neighbouring O", "isotope": "27Al", "quadrupole_coupling_size_MHz": 10.8, "highest_NQR_line_MHz": 3.19}, "H": {"Vzz_1e21_V_per_m2": 4.14, "asymmetry": 0.12, "isotope": "2H", "quadrupole_coupling_size_MHz": 0.286, "highest_NQR_line_MHz": 0.223}, "S": {"Vzz_1e21_V_per_m2": 1.35, "asymmetry": 0.99, "isotope": "33S", "quadrupole_coupling_size_MHz": 2.27, "highest_NQR_line_MHz": 1.31}, "O1": {"Vzz_1e21_V_per_m2": -12.3, "asymmetry": 0.93, "isotope": "17O", "quadrupole_coupling_size_MHz": 7.58, "highest_NQR_line_MHz": 2.03}, "O2": {"Vzz_1e21_V_per_m2": 14.7, "asymmetry": 0.08, "isotope": "17O", "quadrupole_coupling_size_MHz": 9.08, "highest_NQR_line_MHz": 2.72}, "O3": {"Vzz_1e21_V_per_m2": 14.8, "asymmetry": 0.13, "isotope": "17O", "quadrupole_coupling_size_MHz": 9.16, "highest_NQR_line_MHz": 2.74}}}, "structure": {"cell": {"a": 7.116, "b": 7.056, "c": 7.016, "beta": 119.27}, "sites": [["Al", "4a", 0, 0, 0], ["H", "4e", 0, 0.2222, 0.25], ["S", "4e", 0, 0.6234, 0.25], ["O", "4e", 0, 0.0853, 0.25], ["O", "8f", 0.0021, 0.2562, 0.5791], ["O", "8f", 0.1881, 0.502, 0.8457]], "relaxed_in": "r²SCAN", "starting_structure": "a calculated one from the Materials Project"}, "ground_state": {"method": "r²SCAN", "program": "dft", "energy_above_hull_meV_per_atom": 0, "magnetic_order": "none"}, "notes_on_the_results": {"notes": ["By Löwdin's projections, Al's p orbital along the axis of Vzz holds 0.41 electrons, and the two across it 0.40 each on average. These counts move charge from anions to cations, so they compare only between sites with like neighbours, and to about 0.03 electron. In our tests an imbalance of under 0.2 electron followed the gradient poorly.", "Where the asymmetry is near 1, Vzz's sign and axis say little."]}, "run_times": {"this_property": ["r²SCAN single point with electric field gradients (16 atoms, 243 k-points): 4 s on 16 vCPUs (AMD EPYC).", "r²SCAN single point (16 atoms, 243 k-points): 5 s on 16 vCPUs (AMD EPYC).", "Together these used 2.4 vCPU-minutes."]}}